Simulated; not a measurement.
{"formula": "CaAl2SiO6", "space_group": "P2/c", "property": "relaxed structure and formation energy", "method": {"name": "r²SCAN", "program": "dft", "known_error": "On oxides and halides in our tests, it missed measured formation enthalpies by 0.07 eV per atom and volumes by 1% on average. Its competing phases and elements may have used any of our builds. Put on one zero, their energies agreed within 0.13 meV per atom in nine of ten, but about one magnetic run in fifty ended in another state."}, "notes": ["A learned potential took the relaxation's first steps, and DFT finished it. No distortion of lower symmetry was looked for, except any that an order of spins or orbitals brings, so the crystal may be unstable against one.", "The hull is built from a list of measured and predicted phases of these elements, in the same method. Most of those were relaxed by a learned potential and then loosely by DFT, which in a few left the potential's cell as it was.", "A label such as Ca1 counts that element's sites, in the structure's order.", "The formation energy is relative to fcc Ca, fcc Al, diamond Si and O₂ molecules.", "The gap in r²SCAN is typically 20 to 30% too narrow, by our tests."], "caution": "Some of these results are doubtful; see the notes after them.", "values": {"formation_energy_eV_per_atom": -3.29, "energy_above_hull_meV_per_atom": 21, "cohesive_energy_eV_per_atom": 6.39, "band_gap_eV": 5.57, "gap_is_direct": true, "least_direct_gap_eV": 5.57, "density_g_per_cm3": 3.43, "volume_Å3_per_atom": 10.55, "magnetic_order": "none", "dimensions_of_bonding": 3, "is_polar": false, "nearest_neighbours_Å": {"Si–O": 1.62, "Al–O": 1.72, "Ca–O": 2.39}, "neighbours": {"Ca1": "8 O at 2.40 to 2.57 Å", "Ca2": "8 O at 2.39 to 2.53 Å", "Al1": "6 O (2 at 1.90, 2 at 1.92 and 2 at 1.99 Å) [AlO₆ octahedron, angles 80 to 101°]", "Al2": "6 O (2 at 1.83, 2 at 1.89 and 2 at 2.15 Å) [AlO₆ octahedron, uneven bonds, angles 77 to 101°]", "Al3": "4 O (1 at 1.72, 2 at 1.75 and 1 at 1.78 Å) [AlO₄ tetrahedron, angles 102 to 123°]", "Si": "4 O (2 at 1.62, 1 at 1.63 and 1 at 1.65 Å) [SiO₄ tetrahedron, angles 104 to 117°]", "O1 and O6": "1 Si at 1.62 to 1.63 Å, 1 Al at 1.75 to 1.78 Å (Si–O–Al 135°) and 2 Ca at 2.43 to 2.57 Å", "O2": "1 Si at 1.62 Å, 1 Al at 1.90 Å (Si–O–Al 144°) and 1 Ca at 2.40 Å", "O3": "3 Al (1 at 1.75, 1 at 1.89 and 1 at 1.92 Å) and 1 Ca at 2.43 Å", "O4": "1 Si at 1.65 Å, 2 Al at 1.99 and 2.15 Å and 1 Ca at 2.39 Å", "O5": "2 Al at 1.72 and 1.83 Å (142° apart) and 1 Ca at 2.40 Å"}, "shortest_distances_of_other_pairs_Å": {"Ca–Si": 3.06, "Al–Al": 3.08, "Al–Si": 3.12, "Ca–Al": 3.13, "Si–Si": 3.44}, "lowest_mixture_of_other_formulas": [{"formula": "Ca3Al2Si3O12", "space_group": "Ia-3d", "share_of_atoms": 0.667, "formation_energy_eV_per_atom": -3.313, "structure_is_from": "the Materials Project"}, {"formula": "Al2O3", "space_group": "R-3c", "share_of_atoms": 0.333, "formation_energy_eV_per_atom": -3.308, "structure_is_from": "the Materials Project"}], "energy_above_that_mixture_meV_per_atom": 21}, "measured": ["Measured on CaAl2SiO6 (Ca-Tschermak's pyroxene, C2/c): density 3.44 g/cm³.", "Measured on CaAl2SiO6 (Ca-Tschermaks (clinopyroxene), C2/c): density 3.438 g/cm³ (X-ray density).", "Measured on CaAl2SiO6 (diopside type, C2/c): density 3.435 g/cm³ (298 K, X-ray).", "Measured on CaAl2SiO6 (pyroxene, C2/c): formation enthalpy -3280.3 kJ/mol (298.15 K).", "Measured on CaAl(AlSi)O6 (Ca-Al pyroxene, C2/c): formation enthalpy -3279 kJ/mol (298 K).", "Measured on CaAl2SiO6 (Ca-Al pyroxene, C2/c): formation enthalpy -3298.2 kJ/mol (298 K)."], "structure": {"cell": {"a": 5.275, "b": 8.659, "c": 9.599, "beta": 105.65}, "sites": [["Ca", "2e", 0, 0.0575, 0.25], ["Ca", "2f", 0.5, 0.4356, 0.25], ["Al", "2e", 0, 0.6611, 0.25], ["Al", "2f", 0.5, 0.8443, 0.25], ["Al", "4g", 0.3231, 0.1529, 0.0341], ["Si", "4g", 0.1745, 0.3475, 0.4576], ["O", "4g", 0.1185, 0.2759, 0.1046], ["O", "4g", 0.1949, 0.4872, 0.8825], ["O", "4g", 0.2323, 0.1776, 0.8464], ["O", "4g", 0.2638, 0.342, 0.6356], ["O", "4g", 0.303, 0.0212, 0.6164], ["O", "4g", 0.3665, 0.2356, 0.3938]], "relaxed_in": "r²SCAN", "before_relaxation": {"source": "a calculated one from the Open Quantum Materials Database", "space_group": "P2/c", "cell": {"a": 5.263, "b": 8.634, "c": 9.604, "beta": 105.85}, "sites": [["Ca", "2e", 0, 0.0583, 0.25], ["Ca", "2f", 0.5, 0.4347, 0.25], ["Al", "2e", 0, 0.6617, 0.25], ["Al", "2f", 0.5, 0.8426, 0.25], ["Al", "4g", 0.3227, 0.1519, 0.034], ["Si", "4g", 0.1751, 0.348, 0.4578], ["O", "4g", 0.1215, 0.2778, 0.1056], ["O", "4g", 0.1988, 0.4854, 0.8833], ["O", "4g", 0.2312, 0.1763, 0.8461], ["O", "4g", 0.2663, 0.3425, 0.6369], ["O", "4g", 0.2992, 0.0231, 0.6154], ["O", "4g", 0.3643, 0.2339, 0.3923]]}}, "notes_on_the_results": {"notes": ["Through its 8 O, Ca1 shares edges with 2 Ca, 5 Al and 2 Si, and corners with 4 Al. Through its 8 O, Ca2 shares edges with 2 Ca, 5 Al and 2 Si, and corners with 4 Si. Through its 6 O, Al1 shares edges with 3 Ca and 2 Al, and corners with 2 Al (Al–O–Al 123°) and 4 Si. Through its 6 O, Al2 shares edges with 3 Ca and 2 Al, and corners with 4 Al (Al–O–Al 117 to 142°) and 2 Si. Through its 4 O, Al3 shares edges with 2 Ca, and corners with 2 Ca, 3 Al (Al–O–Al 117 to 142°) and 2 Si. Through its 4 O, Si shares edges with 2 Ca, and corners with 2 Ca and 5 Al.", "Another structure of this formula, one from the Materials Project in space group C2, lies 1 meV per atom below the crystal, which counts as a tie, and has nearly the same volume.", "The relaxed crystal is itself among the listed phases, one from the Materials Project, and the Materials Project or the COD lists a sample in its space group.", "No moments survive from a start with parallel spins.", "The band gap is direct, at Γ."]}, "run_times": {"relaxation_and_ground_state": ["The learned potential PET-MAD, first guess at the structure, which DFT may not use (40 atoms): 18 s on 4 vCPUs (Intel Xeon).", "r²SCAN single point, 2 runs (40 atoms): 11 s (24 k-points, spin-polarised) and 16 s (90 k-points) on 16 vCPUs (AMD EPYC).", "r²SCAN relaxation (40 atoms, 24 k-points, 5 steps): 13 s on 16 vCPUs (AMD EPYC).", "r²SCAN single point with band energies, 2 runs (40 atoms, 24 k-points): 12 s (bands at 15 k-points) and 20 s (bands at 67 k-points) on 16 vCPUs (AMD EPYC).", "Together these used 20 vCPU-minutes."]}}